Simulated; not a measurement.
{"formula": "Sr2Si5N8", "space_group": "Pmn2_1", "property": "the gap in a hybrid whose exact exchange follows the crystal's screening at every distance", "method": {"name": "a range-separated dielectric-dependent hybrid, starting from the crystal as relaxed in r²SCAN", "program": "dft", "run_in": "DD-RSH-CAM with spin–orbit coupling", "in_general": "DD-RSH-CAM (Chen et al., 2018, Phys. Rev. Materials 2, 073803) has full exact exchange at short range, and at long range a share 1/ε∞, by r²SCAN. Elements beyond Ni bring spin–orbit coupling, except beside some lanthanides. Zero-point motion is omitted. On 37 semiconductors without O or Cu, at measured cells, its mean error was 0.16 eV, and plain HSE06's 0.22. Many oxides' gaps are 0.5 to 1 eV too wide. The DFT code gives the permittivity, the screening and the levels. Our own scripts fit the range, and find the band edges, taking levels between the k-mesh's points from a like hybrid of shorter range."}, "notes": ["The DFT code calculated the crystal as relaxed in r²SCAN, with no atom moved, and made its orbitals self-consistent in the dielectric-dependent hybrid DD-RSH-CAM. Here its share of exact exchange falls from 100% at short range to 23.4% at long range, and the rest is PBE's. The share is half way down when two electrons are 0.34 Å apart."], "structure": {"cell": {"a": 5.707, "b": 6.834, "c": 9.331}, "sites": [["Sr", "2a", 0, 0.117, 0], ["Sr", "2a", 0, 0.1285, 0.3682], ["Si", "2a", 0, 0.5801, 0.9071], ["Si", "2a", 0, 0.5982, 0.4663], ["Si", "2a", 0, 0.9453, 0.6907], ["Si", "4b", 0.2482, 0.6672, 0.1854], ["N", "2a", 0, 0.414, 0.5951], ["N", "2a", 0, 0.5746, 0.0965], ["N", "2a", 0, 0.8093, 0.8462], ["N", "2a", 0, 0.8255, 0.5299], ["N", "4b", 0.2473, 0.0872, 0.6964], ["N", "4b", 0.2494, 0.5559, 0.3573]], "relaxed_in": "r²SCAN", "starting_structure": "a calculated one from the Materials Project"}, "values": {"band_gap_by_DD-RSH-CAM_in_eV": 5.31, "excess_of_the_least_direct_gap_over_the_band_gap_by_DD-RSH-CAM_in_eV": 0.06, "electronic_permittivity_by_r²SCAN": 4.27, "inverse_range_of_the_screening_in_Å⁻¹": 1.4}, "notes_on_the_results": {"notes": ["The share at long range is the inverse of the electronic permittivity, which by perturbation theory in r²SCAN is 4.27, the mean of the principal values 4.23, 4.24 and 4.32.", "The inverse range, μ = 1.40 Å⁻¹, is fitted to the screening, as calculated at 1528 wavevectors in the random-phase approximation on r²SCAN's bands.", "Band gap in DD-RSH-CAM, with spin–orbit coupling: 5.31 eV, indirect, from a point near k = (0, 0.2, 0) to Γ. At their nearest, the two edges' k-points lie 0.18 Å⁻¹ apart. The least direct gap is 5.37 eV, at Γ. Without the coupling the band gap is the same. The change that the coupling makes was found on a coarser k-mesh. Here k is in the reciprocal axes of the conventional cell."]}, "run_times": {"this_calculation": ["r²SCAN DFPT permittivity and Born charges with their ground state (30 atoms, 36 k-points, further k-points of its own for the field's response): 32 s on 16 vCPUs (AMD EPYC).", "RPA@r²SCAN dielectric matrix at one q-point with its ground state (30 atoms, 2 k-points, 1,518 empty bands, 150 eV screening cutoff): 67 s on 16 vCPUs (AMD EPYC).", "DD-RSH-CAM single point, 2 runs (30 atoms): 42 s (12 k-points) and 73 s (18 k-points) on 16 vCPUs (AMD EPYC).", "DD-RSH-CAM's screened stand-in single point with band energies, 2 runs (30 atoms, bands at 8 k-points): 1.8 min (18 k-points) and 2.1 min (12 k-points) on 16 vCPUs (AMD EPYC).", "r²SCAN+SOC single point with band energies (30 atoms, 24 k-points, with a search for the band edges over many further k-points): 35 s on 16 vCPUs (AMD EPYC).", "DD-RSH-CAM+SOC single point (30 atoms, 12 k-points): 4.8 min on 16 vCPUs (AMD EPYC).", "DD-RSH-CAM's screened stand-in+SOC single point with band energies (30 atoms, 12 k-points, bands at 2 k-points): 3.1 min on 32 vCPUs (AMD EPYC).", "Together these used 5.0 vCPU-hours."]}}